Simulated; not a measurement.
{"formula": "Y6Cu2Zn", "space_group": "Immm", "property": "magnetic ordering temperature, exchange couplings and magnons", "method": {"name": "r²SCAN linear response, with a classical Monte Carlo", "program": "The DFT code and UppASD 6.0.2"}, "notes": ["The spins are turned slightly, with all the electrons free to relax, and the energy is mapped on E = −Σ J e·e over pairs of unit vectors, so a positive J favours parallel spins.", "The response is on a k-mesh of 192 points, with 192 empty bands and a smearing of 0.1 eV.", "The Curie–Weiss temperature is much rougher than an ordering temperature, and can have the wrong sign where couplings compete.", "A coupling's neighbours are the number of such pairs that an atom of its first site has, on average.", "An element's sites are numbered as they come in the structure."], "caution": "Some of these results are doubtful; see the notes after them.", "values": {"curie_temperature_K": 5.0, "mean_field_temperature_K": 6.4, "curie_weiss_temperature_K": 5.5, "model_keeps_the_order": true, "magnon_bandwidth_meV": 112, "mean_spins_with_what_they_induce_μB": {"Y1": 0.06, "Y2": 0.08, "Cu1": 0.05}, "chief_couplings": [{"pair": "Y1–Cu1", "distance_Å": 2.88, "neighbours": 1, "J_meV": 0.23}, {"pair": "Cu1–Cu1", "distance_Å": 2.93, "neighbours": 1, "J_meV": 0.08}, {"pair": "Y2–Cu1", "distance_Å": 2.94, "neighbours": 2, "J_meV": 0.23}, {"pair": "Y2–Y2", "distance_Å": 3.49, "neighbours": 1, "J_meV": 0.03}, {"pair": "Y2–Y2", "distance_Å": 5.11, "neighbours": 1, "J_meV": 0.15}, {"pair": "Y1–Y2", "distance_Å": 3.52, "neighbours": 2, "J_meV": 0.09}, {"pair": "Y1–Y2", "distance_Å": 3.63, "neighbours": 2, "J_meV": 0.05}, {"pair": "Y1–Y2", "distance_Å": 5.48, "neighbours": 2, "J_meV": 0.09}, {"pair": "Y1–Y1", "distance_Å": 4.89, "neighbours": 2, "J_meV": -0.08}]}, "structure": {"cell": {"a": 9.484, "b": 9.754, "c": 10.004}, "sites": [["Y", "8l", 0, 0.311, 0.2419], ["Y", "8m", 0.1969, 0, 0.1743], ["Y", "8n", 0.2765, 0.3214, 0], ["Cu", "4g", 0, 0.1502, 0], ["Cu", "4i", 0, 0, 0.3812], ["Zn", "2b", 0, 0.5, 0.5], ["Zn", "2d", 0.5, 0, 0.5]], "relaxed_in": "r²SCAN", "starting_structure": "a calculated one from the Alexandria database"}, "ground_state": {"method": "r²SCAN", "program": "dft", "energy_above_hull_meV_per_atom": 26, "magnetic_order": "ferromagnetic", "kind_of_order_is_decided_in_this_method": false}, "notes_on_the_results": {"notes": ["No d or f shell in it has a moment of over 0.25 μB, so the model takes the atoms with the largest moments for its spins. Such moments needn't act as rigid spins, so its temperatures may be far off.", "In this calculation it is a metal.", "All of one atom's couplings add up to: Y1 +1.28, Y2 +1.46, Cu1 +2.36 meV. The model fades them out between 7 and 14 Å, and each sum is of the faded ones, though the chief couplings are given whole. Couplings that aren't listed change these sums markedly.", "In the model this order is stable against every small turn, so no spiral, canting or other order lies lower.", "Moments this small change their size as they turn, which the model leaves out, so the temperatures may be wrong by a factor of two or more.", "The magnons are from linear spin-wave theory without anisotropy, and the stiffness D of ħω = Dq² is 232 meV Å², the geometric mean of three principal values that run from 160 to 320. That is an exchange stiffness A of 0.12 pJ/m. But the long waves depend too much on distant couplings for that to be given as a value. The higher magnons would be broadened by the electrons' spin flips. The model holds these small moments at a fixed size, so its magnons may be far off.", "The remaining notes are on the crystal's structure and ground state.", "DFT often gives a metal weak moments that the real one lacks, so this one's may not be real."]}, "run_times": {"this_property": ["r²SCAN single point (18 atoms, 32 k-points, spin-polarised, light settings): 32 s on 4 vCPUs (AMD EPYC).", "r²SCAN single point with exchange couplings (18 atoms, 192 k-points, spin-polarised): 99 min on 16 vCPUs (AMD EPYC).", "UppASD, classical Heisenberg Monte Carlo temperature scan with the model's ground state and spin waves (10 spins and 1,239 couplings per cell, supercells of some thousands of spins): 33 s on 16 vCPUs (AMD EPYC).", "Together these used 27 vCPU-hours."]}}